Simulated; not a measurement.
{"material": "amorphous In₅₃Ga₂₈Sn₁₂Hf₇ oxide", "nominal_atomic_percent": {"Ga": 10.79, "Hf": 2.7, "In": 20.42, "O": 61.46, "Sn": 4.62}, "how_its_cells_were_made": "The learned potential PET-MAD-S 1.6 cooled 6 melts of about 102 atoms (starting temperature 3100 to 3600 K) at 68 to 79 K/ps, with its pressure corrected to DFT's, to 45% of their starting temperature, and then to 300 K in a few ps. VASP, in r²SCAN+rVV10 without spin, then relaxed each glass's atoms and volume at 0 K. Springs kept the hot anions from pairing. So fast a quench leaves more disorder than a real glass has, and the composition may really crystallise or unmix.", "cell": "Number 6 of 6. One cell's values scatter about the glass's.", "atoms_in_the_cell": {"Ga": 11, "Hf": 3, "In": 21, "O": 62, "Sn": 4}, "structure": {"method": "A learned potential's quench, last relaxed in r²SCAN+rVV10 by our DFT code.", "cubic_cell_side_angstrom": 10.854, "positions_angstrom": {"Ga": [[3.77, 4.4, 0.81], [0.07, 9.1, 9.99], [6.8, 5.79, 3.69], [1.8, 8.1, 7.37], [7.49, 8.9, 3.98], [1.2, 5.81, 1.91], [4.07, 5.96, 7.14], [3.0, 10.18, 0.18], [8.39, 2.96, 4.59], [0.92, 4.17, 10.24], [1.13, 1.5, 1.34]], "Hf": [[1.93, 10.66, 5.72], [8.77, 4.53, 1.47], [6.21, 2.42, 2.29]], "In": [[8.92, 8.05, 1.18], [6.69, 0.68, 5.97], [3.5, 2.41, 6.86], [4.51, 8.82, 4.85], [6.67, 4.15, 6.98], [9.41, 6.45, 8.73], [9.83, 10.76, 3.17], [4.16, 10.06, 8.17], [3.26, 6.96, 10.14], [1.21, 1.3, 8.93], [8.96, 1.21, 10.75], [6.34, 5.57, 9.9], [9.56, 1.71, 7.16], [9.56, 6.0, 4.57], [1.02, 8.5, 3.49], [7.62, 9.65, 9.15], [6.12, 9.79, 1.19], [3.61, 4.55, 4.22], [5.49, 1.87, 9.75], [6.79, 7.64, 6.8], [3.44, 1.17, 3.22]], "O": [[6.96, 4.35, 2.51], [10.55, 9.06, 2.01], [4.2, 8.82, 0.66], [7.4, 5.89, 7.96], [3.87, 10.84, 4.84], [5.33, 0.63, 2.04], [5.25, 1.29, 7.41], [7.96, 2.68, 1.04], [9.19, 9.41, 4.76], [6.11, 3.65, 8.95], [10.26, 6.14, 6.53], [6.43, 9.56, 5.37], [5.94, 9.09, 8.11], [7.63, 7.18, 4.77], [10.85, 4.72, 0.97], [7.17, 8.35, 0.01], [0.19, 0.23, 6.91], [9.8, 1.57, 4.55], [10.07, 2.0, 9.15], [5.71, 8.46, 2.94], [1.04, 10.6, 3.93], [2.21, 7.22, 1.18], [4.11, 0.33, 9.95], [8.35, 10.79, 7.25], [8.26, 5.43, 10.63], [9.39, 10.1, 10.13], [1.63, 2.51, 2.8], [7.53, 4.65, 5.08], [3.03, 8.01, 3.66], [0.01, 4.96, 8.87], [7.77, 2.48, 6.43], [4.93, 3.03, 0.65], [1.71, 4.51, 5.09], [2.59, 4.96, 10.36], [7.13, 1.7, 3.99], [4.99, 7.05, 6.01], [0.81, 8.7, 5.75], [2.26, 6.28, 7.29], [4.84, 6.02, 0.64], [4.73, 6.27, 8.79], [7.97, 9.77, 2.41], [9.71, 4.02, 3.58], [2.15, 1.86, 5.3], [10.48, 3.36, 6.23], [3.15, 9.12, 6.52], [8.59, 8.21, 7.73], [1.96, 3.29, 7.97], [0.21, 8.57, 8.2], [2.8, 4.91, 2.3], [2.64, 0.6, 7.62], [10.22, 1.18, 1.55], [4.97, 5.97, 3.51], [10.22, 7.46, 10.47], [8.48, 6.36, 2.49], [6.96, 0.49, 10.34], [4.51, 4.28, 6.34], [0.39, 6.51, 3.4], [1.49, 2.46, 10.67], [4.61, 2.89, 3.53], [1.29, 10.45, 10.29], [2.76, 8.57, 9.03], [2.49, 0.28, 1.63]], "Sn": [[9.88, 9.39, 6.66], [4.14, 7.31, 2.15], [0.55, 2.87, 4.43], [0.86, 4.76, 7.01]]}}, "density": {"method": "The volume that VASP's r²SCAN+rVV10 gave after the learned potential's quench.", "known_error": "It was 4% from the measured density (root mean square) in 45 oxide glasses and dense films.", "g_per_cm3": 6.73}, "thermal_conductivity": {"method": "Calculated by the harmonic theory of Allen and Feldman, in r²SCAN+rVV10 without spin, by our plane-wave PAW DFT code. That relaxed the cell's atoms again at its volume, to 0.003 eV/Å, and found its force constants by perturbation theory, at 500 eV and Γ. They were interpolated to 4×4×4 wavevectors, with the long-ranged forces of the Born charges. A mode's diffusivity sums its couplings to the others by the heat flux, and we gave that sum's delta function a Gaussian's standard deviation of 1 meV, which is four spacings of the lower half of the modes. The modes have Bose–Einstein statistics, and the structure is frozen at every temperature. Anharmonicity, the long free paths of sound waves, any electrons' heat and a film's interfaces are left out.", "known_error": "It usually reads low, and it failed its check on films. For about 55 bulk oxide glasses at room temperature, it gave a median 0.8 of the measured value, and 0.65 to 1.1 for eight in ten. About a quarter of those were measured as diffusivities, which we multiplied by our own heat capacities. For 19 oxide and nitride films the median was 0.8 too, but that range was 0.5 to 1.6, and it predicted the changes between one laboratory's films no better than assuming none. In–Zn and In–Ga–Zn oxides read 0.45 to 0.75, and no oxide of Hf or Zr could be checked. Other temperatures are nearly unchecked, and the cold values can be much lower still, as Si₃N₄'s was at 100 K.", "at_300_k_w_per_m_k": 0.812, "along_x_y_and_z_at_300_k_w_per_m_k": [0.851, 0.804, 0.783], "by_temperature_w_per_m_k": {"100 K": 0.451, "150 K": 0.595, "200 K": 0.695, "250 K": 0.764, "300 K": 0.812, "400 K": 0.871, "500 K": 0.903, "600 K": 0.922}}, "dielectric_response": {"method": "Perturbation theory in r²SCAN+rVV10 by our DFT code, on a shifted 2×2×2 mesh, with the ions' part from the harmonic modes at Γ. One soft mode can dominate that part in a cell.", "known_error": "These weren't themselves checked against measurements. In 356 oxide cells both constants were a median 2% above those of a method in VASP, whose static constant erred by about 25% against measured oxides. That one was 1.6 to 1.8 times too high for five of nine films with much La or Zr, and only 0.4 to 0.6 of the four highest measured constants, those of Nb₂O₅, SrTa₂O₆, LaLuO₃ and a bismuth borate.", "electronic_dielectric_constant": 4.21, "static_dielectric_constant": 15.0, "mean_born_charges_e": {"Ga": 2.99, "Hf": 4.91, "In": 3.3, "O": -2.15, "Sn": 4.07}}, "run_times": ["r²SCAN+rVV10 relaxation, perturbation theory with a field and Allen–Feldman sums in our DFT code (101 atoms): 775 s on 16 vCPUs (AMD EPYC)."]}